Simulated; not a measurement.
{"formula": "Cu10Hg3Zn2Sn5S20", "space_group": "C2", "property": "surface energy and band edges", "of": {"face": "(2 0 -1)", "terminations": ["Cu, with S at 0.17 Å, Sn at 0.41 Å and CuS2 at 0.66 Å beneath it as cut", "S, with Zn at 0.30 Å beneath it as cut"]}, "method": {"name": "r²SCAN on a slab, with HSE06 for the band edges that are marked so", "program": "dft", "known_error": "In our tests on ten faces, ionisation energies were on average 0.4 eV off in HSE06 and 0.8 in r²SCAN, and up to 1.1 and 1.7 too low (MgO), and seven faces' affinities 0.3 and 0.4 eV off on average, and up to 0.9 and 1.2; the surface energy is untested."}, "notes": ["The band edges given are the crystal's own.", "The surface stress is rough: in our test on one face of a metal, it went from 0.8 to 1.9 N/m with the mesh and the thickness.", "The cut breaks 5.7 Cu–S (2.30 to 2.31 Å), 2.2 Sn–S (2.44 to 2.45 Å), 1.4 Hg–S (2.56 to 2.57 Å) and 0.7 Zn–S (2.36 Å) bonds per nm², for the two new faces together.", "The slab's two sides differ, so its energy and stress are their means, and any pair of numbers is in the order of the terminations.", "The slab is bare and stoichiometric. A learned potential (PET-OMat) chose its cut and starting positions, from which r²SCAN relaxed it, with its middle held. A reconstruction may have been missed.", "The values leave out spin–orbit coupling.", "The remaining notes are on the crystal's structure and ground state.", "r²SCAN puts Cu's and Ag's filled d levels too high, so such a compound's gap is typically 0.6 to 1.1 eV too narrow, and can close."], "caution": "Some of these results are doubtful; see the notes after them.", "structure": {"cell": {"a": 12.218, "b": 5.508, "c": 24.617, "beta": 90.49}, "sites": [["Cu", "4c", -0.0058, 0, 0.2557], ["Cu", "4c", 0.105, 0.5008, 0.6449], ["Cu", "4c", 0.0957, 0.5053, 0.1529], ["Cu", "4c", 0.1979, 0.0042, 0.0504], ["Cu", "4c", 0.202, -0.0039, 0.5485], ["Hg", "2a", 0, 0.5002, 0], ["Hg", "4c", 0.2081, 0.5016, 0.7958], ["Zn", "4c", 0.0949, -0.0017, 0.4031], ["Sn", "2b", 0, 0.4981, 0.5], ["Sn", "4c", 0.1031, 0.0024, 0.8974], ["Sn", "4c", 0.1915, 0.5002, 0.3067], ["S", "4c", 0.0408, 0.7631, 0.8196], ["S", "4c", 0.0352, 0.7576, 0.3295], ["S", "4c", 0.0581, 0.2393, 0.5754], ["S", "4c", 0.0584, 0.2447, 0.0822], ["S", "4c", 0.1274, 0.2681, 0.2284], ["S", "4c", 0.1469, 0.2398, 0.7151], ["S", "4c", 0.1564, 0.7521, 0.4755], ["S", "4c", 0.1652, 0.7648, 0.9755], ["S", "4c", 0.2351, 0.7461, 0.1217], ["S", "4c", 0.2512, 0.7362, 0.6183]], "relaxed_in": "r²SCAN", "starting_structure": "a calculated one from the Materials Project", "slab": {"atoms": 120, "thickness_A": 17.8, "surface_cell": {"a": 5.51, "b": 25.46, "gamma": 83.8}}}, "values": {"mean_surface_energy_J_per_m2": 0.52, "ionisation_energy_eV": [5.35, 5.59], "electron_affinity_eV": [5.23, 5.47], "ionisation_energy_hse06_eV": [5.68, 6.02], "electron_affinity_hse06_eV": [4.81, 5.16], "work_function_eV": [5.41, 5.65], "mean_tensile_surface_stress_averaged_over_directions_N_per_m": 0.3, "outer_atoms_move_out_from_slab_middle_A": [{"Cu": -0.84}, {"S": -0.12}]}, "ground_state": {"method": "r²SCAN", "program": "dft", "energy_above_hull_meV_per_atom": 8, "magnetic_order": "none"}, "notes_on_the_results": {"notes": ["Those differ slightly, which adds to the error of any difference between the runs, and can by itself fail a check.", "Relaxing moves Cu atoms by up to 1.1 Å, so the values are of a face that has rearranged, and may no longer end as it was cut.", "The slab has no gap, because its faces have states of their own or charge passes between them. Moments or a larger reconstruction could open a gap and lower the energy.", "HSE06 was run on a mesh that is coarse for a slab with no gap, so its band edges are less sure.", "Another cut of this face gives 0.52 J/m², as the mean of its two sides.", "The remaining notes are on the crystal's structure and ground state.", "The ground state's band edges weren't searched for again with spin–orbit coupling, so its gap with that may be too wide."]}, "run_times": {"this_property": ["The learned potential PET-OMat, first guess at the structure, which DFT may not use (40 atoms): 13 s on 4 vCPUs (AMD EPYC).", "The learned potential PET-OMat, screening and relaxations of candidate slabs, 8 runs: from 8 s (at most 128 atoms) to 8.0 min (at most 128 atoms, 13 faces) on 16 vCPUs, summing to 23 min.", "r²SCAN single point, 38 runs: from 36 s (40 atoms, 55 k-points) to 17 min (120 atoms, 30 k-points, cell with vacuum) on 16 vCPUs, summing to 3.6 h.", "r²SCAN single point, 12 runs (cell with vacuum): from 11 min (240 atoms, 6 k-points) to 26 min (240 atoms, 18 k-points) on 32 vCPUs (Intel Xeon), summing to 3.5 h.", "r²SCAN single point, 3 runs (40 atoms): from 11 s (306 k-points) to 12 s (378 k-points) on one H100 GPU, summing to 35 s.", "r²SCAN single point, 3 runs: from 2.3 min (80 atoms, 36 k-points) to 11 min (120 atoms, 18 k-points, cell with vacuum) on 16 vCPUs (AMD EPYC), summing to 20 min.", "r²SCAN single point (80 atoms, 18 k-points, cell with vacuum): 7.6 min on 4 vCPUs (AMD EPYC).", "r²SCAN relaxation in a fixed cell, 3 runs (cell with vacuum, 5 steps): from 2.2 min (80 atoms, 8 k-points) to 17 min (120 atoms, 12 k-points) on 16 vCPUs, summing to 23 min.", "r²SCAN relaxation in a fixed cell, 2 runs (200 atoms, 12 k-points, cell with vacuum): 13 min (6 steps) and 17 min (7 steps) on 32 vCPUs (Intel Xeon).", "r²SCAN relaxation in a fixed cell, 16 runs (cell with vacuum): from 60 s (40 atoms, 16 k-points, 5 steps) to 17 min (120 atoms, 14 k-points, 6 steps) on 16 vCPUs, summing to 1.9 h.", "HSE06 single point with band energies (40 atoms, 15 k-points, bands at 1 k-point): 2.1 min on 32 vCPUs (Intel Xeon).", "HSE06 single point (40 atoms, 15 k-points): 3.8 min on 32 vCPUs (AMD EPYC).", "HSE06 single point with band energies (40 atoms, 15 k-points, bands at 5 k-points): 1.8 min on 32 vCPUs (AMD EPYC).", "r²SCAN single point with band energies, 5 runs: from 31 s (40 atoms, 25 k-points, bands at 1 k-point) to 21 min (160 atoms, 18 k-points, bands at 18 k-points, cell with vacuum) on 16 vCPUs (Intel Xeon), summing to 52 min.", "HSE06 single point, 6 runs (cell with vacuum): from 3.3 min (40 atoms, 12 k-points) to 14 min (80 atoms, 4 k-points) on 16 vCPUs, summing to 54 min.", "Together these used 268 vCPU-hours and 35 s of an H100.", "These runs were for 12 cuts of its faces together."]}}